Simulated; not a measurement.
{"formula": "Ca2AuZn2As3", "space_group": "P6_3/mmc", "property": "Bader charges", "method": {"name": "r²SCAN, with Bader's analysis of the density", "program": "our DFT code", "known_error": "In our tests on over 100 crystals, our DFT code's and VASP's mean charges of an element differed by 0.01 e in the median, and by about 0.3 e at most, in perchlorates, where our DFT code's match a calculation with all the electrons."}, "notes": ["Sites are numbered by element in the order of the structure's list, and are given only where an element's atoms differ by 0.05 e or more.", "A Bader charge is not an oxidation state: in a salt it's usually smaller, and in an alloy it also counts how the atoms share the space.", "Our own script averages the atoms' charges, and gives any maximum of the density on a bond between two like atoms of a non-metal or metalloid to those atoms.", "Electrons between the atoms, as in an electride, count as an atom's unless the density has a maximum there.", "The values leave out spin–orbit coupling."], "caution": "The crystal's structure or ground state is in some doubt; see the notes after the results.", "structure": {"cell": {"a": 4.289, "c": 21.811}, "sites": [["Ca", "4e", 0, 0, 0.1572], ["Au", "2c", "1/3", "2/3", 0.25], ["Zn", "4f", "1/3", "2/3", 0.5422], ["As", "2d", "1/3", "2/3", 0.75], ["As", "4f", "1/3", "2/3", 0.0754]], "relaxed_in": "r²SCAN", "starting_structure": "a calculated one, made by putting other elements into a structure from the Materials Project or the Crystallography Open Database and relaxing it with the learned potential PET-OMat"}, "values": {"mean_charges_e": {"Ca": 1.46, "Au": -0.77, "Zn": 0.56, "As": -1.09}, "charges_of_unlike_sites_e": {"As1": -0.72, "As2": -1.27}, "mean_basin_volumes_Å3": {"Ca": 14.0, "Au": 25.5, "Zn": 16.0, "As": 29.4}}, "ground_state": {"method": "r²SCAN", "program": "our DFT code", "energy_above_hull_meV_per_atom": 23, "magnetic_order": "none"}, "notes_on_the_results": {"notes": ["The remaining notes are on the crystal's structure and ground state.", "The ground state's bands, in r²SCAN, touch or overlap only slightly, and that functional can close a real gap."]}, "run_times": {"this_property": ["Our DFT code, r²SCAN single point with Bader charges (16 atoms, 432 k-points): 12 s on 16 vCPUs (AMD EPYC)."]}}